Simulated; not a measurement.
{"formula": "KI", "space_group": "Fm-3m", "property": "refractive index and optical absorption", "method": {"name": "r²SCAN+rVV10 by independent particles, moved to HSE06's gap, without excitons, local fields, phonons or spin–orbit coupling", "program": "dft", "known_error": "In our tests on 54 crystals with direct gaps over 1.2 eV, it missed the refractive index measured below the gap by 3% on average, while Abbe numbers were about a quarter too high, and absorption near the edge was often only half the measured."}, "notes": ["The onsets rest on HSE06's gap, which is too narrow in such halides, and leave out excitons, which lower a real edge and so take back part of that error. In our tests on five, that gap lay from 1.5 eV under the measured edge of absorption to 0.3 above it.", "The remaining notes are on the crystal's structure and ground state.", "The gap of a halide in r²SCAN+rVV10 is typically 25 to 35% too narrow, by our tests.", "With spin–orbit coupling a gap in r²SCAN+rVV10 is usually too narrow, so it needn't be nearer the real one than the gap without."], "caution": "Some of these results are doubtful; see the notes after them.", "structure": {"cell": {"a": 7.005}, "sites": [["K", "4a", 0, 0, 0], ["I", "4b", 0.5, 0.5, 0.5]], "relaxed_in": "r²SCAN+rVV10", "starting_structure": "a measured one from the Crystallography Open Database"}, "values": {"refractive_index_at_long_wavelengths": 1.72, "electronic_permittivity": 2.97, "refractive_index_at_589_nm": 1.76, "abbe_number": 27, "onset_of_direct_absorption_at_1_per_μm_eV": 5.04, "onset_above_band_gap_eV": 0.01, "onset_of_direct_absorption_at_10_per_μm_eV": 5.85, "direct_absorption_at_589_nm_per_μm": 0, "efficiency_of_an_ideal_solar_cell_0.5_μm_thick_by_direct_absorption_percent": 0.0}, "measured": ["The measured optical gap is 5.8 eV, at an unstated temperature, from the lowest absorption peak, taken here to be of the form with space group Fm-3m (quoted by Onishi and Fu, arXiv:2406.06783, 2024).", "The measured electronic permittivity is 2.62 (quoted by Onishi and Fu, arXiv:2406.06783, 2024).", "The measured refractive index is 1.631, for light of 1,770 nm, at 311 K (quoted by Durvasula and Murarka, GACIAC HB-84-01, 1984).", "A measured optical gap includes the effect of vibrations, which usually narrow it, by as much as 1 eV in the widest gaps. The exciton's binding lowers it too, and only some calculations include that. It can lie above a calculated one where the gap is indirect or forbidden, or where it is read from a Tauc plot, which depends on the kind of transition that is assumed.", "An index that is measured with visible or near-infrared light lies above its long-wavelength limit, and the more so the nearer the light is to the gap.", "Measured: electronic permittivity 2.68 (low temperature).", "Measured: electronic permittivity 2.69 (NaCl structure, square of refractive index).", "Measured: electronic permittivity 2.7 (cubic).", "Measured: refractive index 1.6313 (cubic, at 1770 nm).", "Measured: refractive index 1.667 (cubic, at 589 nm).", "Measured: refractive index 1.665 (cubic, single crystal, at 589 nm, 298 K)."], "ground_state": {"method": "r²SCAN+rVV10", "program": "dft", "energy_above_hull_meV_per_atom": 0, "magnetic_order": "none"}, "notes_on_the_results": {"notes": ["Every transition is moved up by 0.45 eV, which makes the least direct gap 5.03 eV, as in HSE06. That is also its band gap.", "The transition across r²SCAN+rVV10's least direct gap, at Γ, is allowed: its Kane energy 2|p|²/m is 8.81 eV, as a mean over polarisations. That is summed over the 3 transitions within about 0.03 eV of the lowest.", "Up to 12 eV, the mean ε₂, smoothed, has peaks of 6.2 at 6.9 eV and 6.4 at 8.9 eV.", "Spin–orbit coupling, which is left out, narrows the least direct gap by 0.34 eV, and may move the onsets by as much.", "The remaining notes are on the crystal's structure and ground state.", "Only estimates put some other structures of this formula higher, so one may still be lower. They rest partly on a stored DFT result in the DFT code's r²SCAN, shifted by a fit to the scale of the DFT code's r²SCAN+rVV10, and partly on structures that a learned potential relaxed, and DFT didn't."]}, "run_times": {"this_property": ["HSE06 single point (2 atoms, 4×4×4 k-mesh): 5 s on 16 vCPUs (AMD EPYC).", "r²SCAN+rVV10 single point with independent-particle optics, 2 runs (2 atoms, 6×6×6 k-mesh): 4 s (1 k-point for the optics, 9 empty bands) and 8 s (16 empty bands) on 4 vCPUs (AMD EPYC).", "Together these used 2.1 vCPU-minutes."]}}